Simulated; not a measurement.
{"property": "how strain changes a hop's barrier", "host": "zinc-blende ZnS", "formula": "ZnS", "defect": "an interstitial Ag", "symbol": "Ag_i", "method": "Plane-wave PAW DFT, in a supercell of 256 sites with one k-point away from Γ, Gaussian smearing of 0.01 eV and no symmetry, at 0 K and without vibrations, dispersion or spin–orbit coupling. The starts are the lowest form and the highest saddle of the lowest path for long-range travel that a search with elastic bands had found in r²SCAN, without strain and with an older build. r²SCAN relaxed the atoms to 0.005 eV/Å without strain, and to 0.01 at each strain of the series. The saddle, to twice those forces, came from a minimum-mode search that tested its curvature and order once but not its ends, and was mostly followed by relaxations across that mode and our own Newton steps along it. HSE06 and PBEsol each moved the atoms again, without strain. Each method has its own lattice and elastic constants, and its cutoff's middle is 450 eV in r²SCAN, 390 eV in HSE06 and 390 eV in PBEsol. Each relaxed cell was searched for lower electronic states. A strained one starts from the unstrained structure and magnetic order, so another form may come lower under strain. Dipoles come from the stress less the perfect supercell's, averaged over the defect's own symmetry. Charged formation energies have Kumagai and Oba's correction, with r²SCAN's static permittivity and its slope in the strain. Their dipoles take the band edge's own slope, in place of the program's estimated offset. A barrier is a plain difference of energies.", "known_error": "This kind missed its check against measurements. The main methods missed five measured migration volumes, all small, by 93% of their mean size on average. Only one was in a host with a gap, germanium, where r²SCAN has the right sign but over twice the size. No saddle's anisotropy was checked. A migration volume can depend on the supercell's size, mostly in oxides and Ge. In r²SCAN a larger supercell changed 13 of 77 migration volumes by over 10% and 0.5 Å³, with a median of 19% among those. Ten of them were among the 32 in oxides, and two among the five in Ge.", "definitions": "Strain and stress are positive in tension. The conventional cell's a lies along x and its b in the plane of x and y, and tensors are listed as xx, yy, zz, yz, xz and xy. The elastic dipole is minus the formation energy's slope in the strain, with the atoms' chemical potentials fixed. The relaxation volume is that energy's slope in the pressure, where 1 Å³ is 6.24 meV/GPa. It's the crystal's change of volume at a fixed number of sites. An atom's listed neighbours are only its nearest, and may leave out bonds that are over about a tenth longer. A charged defect's values depend on where its electrons go, and have the Fermi level tied to the valence band's top unless they name the conduction band. Where a strain splits either edge, dipoles and slopes take its mean. The barrier is the saddle's energy over the lowest form's, which needn't lie beside it, and leaves out the defect's formation. The migration dipole is the saddle's less the mean over the lowest form's orientations, and a positive migration volume means that pressure raises the barrier. Under biaxial strain the crystal is a film on the named plane with a free face, and under uniaxial stress a bar along the named direction with free sides, both by linear elasticity. Slopes are for the printed orientation under each equivalent plane or direction. The series takes at each sign the one that lowers the energy most, as if the defect could turn, and does so for the form and the saddle separately, so it gives the easiest copy of this hop, which needn't be enough for long-range travel. The barrier's slopes hold only while a strain splits the lowest form's orientations by less than kT.", "notes": ["Another form lay within 0.15 eV of the lowest, and could fall below it under strain.", "This charge needn't be the stable one at a given Fermi level.", "The test that the saddle is of first order didn't settle.", "At a biaxial strain of +2% in r²SCAN, the saddle may have changed its form, as an atom moved 0.48 Å.", "At a uniaxial strain of +1% in r²SCAN, the saddle may have changed its form, as an atom moved 0.48 Å."], "host_crystal": {"space_group": "F-43m", "a_b_c_Å": {"r²SCAN": [5.39, 5.39, 5.39], "HSE06": [5.425, 5.425, 5.425], "PBEsol": [5.357, 5.357, 5.357]}, "volume_per_atom_Å3": {"r²SCAN": 19.58, "HSE06": 19.96, "PBEsol": 19.21}, "bulk_modulus_GPa": {"r²SCAN": 79, "HSE06": 75, "PBEsol": 79}, "elastic_constants_in_r²SCAN_GPa": {"C11": 107, "C12": 64, "C44": 50}, "band_gap_eV": {"r²SCAN": 2.71, "HSE06": 3.28, "PBEsol": 2.09}, "gap_under_pressure_meV_per_GPa": {"r²SCAN": 58.5, "HSE06": 63.2, "PBEsol": 54.6}}, "lowest_form": {"charge": 1, "net_spin_μB": 0, "structure_in_r²SCAN": {"point_group_within_0.04_Å": "-43m", "in_words": "One Ag lies between the sites, with 4 Zn at 2.56 Å and 6 S at 2.74 Å.", "nearest_atoms_Å": ["Ag 0.00 0.00 0.00", "Zn 1.48 1.48 1.48", "Zn 1.48 -1.48 -1.48", "Zn -1.48 1.48 -1.48", "Zn -1.48 -1.48 1.48", "S 0.00 0.00 2.74", "S 0.00 0.00 -2.74", "S 0.00 -2.74 0.00", "S 2.74 0.00 0.00", "S -2.74 0.00 0.00", "S 0.00 2.74 0.00"]}, "Bader_charges_and_volumes_in_r²SCAN": "Ag +0.38 e and 15.7 Å³; the perfect host's S -0.97 e and 26.1 Å³; the perfect host's Zn +0.97 e and 13.1 Å³", "elastic_dipole_eV": {"r²SCAN": [9.8, 9.8, 9.8, 0.0, 0.0, 0.0], "HSE06": [9.0, 9.0, 9.0, 0.0, 0.0, 0.0], "PBEsol": [9.5, 9.5, 9.5, 0.0, 0.0, 0.0]}, "relaxation_volume_Å3": {"r²SCAN": 20.0, "HSE06": 19.3, "PBEsol": 19.3}, "relaxation_volume_with_the_Fermi_level_at_the_conduction_band_Å3": {"r²SCAN": 29.4, "HSE06": 29.4, "PBEsol": 28.0}}, "saddle": {"charge": 1, "net_spin_μB": 0, "structure_in_r²SCAN": {"point_group_within_0.04_Å": "3m", "in_words": "One Ag lies between the sites, with 3 S at 2.42 Å and 3 Zn at 2.54 Å.", "nearest_atoms_Å": ["Ag 0.00 0.00 0.00", "S -2.17 -0.76 -0.76", "S 0.76 2.17 -0.76", "S 0.76 -0.76 2.17", "Zn -0.72 0.74 -2.31", "Zn -0.74 -2.31 0.72", "Zn 2.31 0.72 0.74"]}, "Bader_charges_and_volumes_in_r²SCAN": "Ag +0.31 e and 17.2 Å³", "elastic_dipole_eV": {"r²SCAN": [11.7, 11.7, 11.7, -1.5, 1.5, 1.5], "HSE06": [11.2, 11.2, 11.2, -1.4, 1.4, 1.4], "PBEsol": [11.4, 11.4, 11.4, -1.3, 1.3, 1.3]}, "relaxation_volume_Å3": {"r²SCAN": 23.9, "HSE06": 23.9, "PBEsol": 23.1}, "relaxation_volume_with_the_Fermi_level_at_the_conduction_band_Å3": {"r²SCAN": 33.3, "HSE06": 34.0, "PBEsol": 31.9}}, "hop": {"largest_moves_between_its_ends": "Ag by (1.4, -1.3, -1.3) Å", "barrier_eV": {"r²SCAN": 0.27, "HSE06": 0.26, "PBEsol": 0.26}, "migration_dipole_eV": {"r²SCAN": [1.9, 1.9, 1.9, -1.5, 1.5, 1.5], "HSE06": [2.2, 2.2, 2.2, -1.4, 1.4, 1.4], "PBEsol": [1.9, 1.9, 1.9, -1.3, 1.3, 1.3]}, "migration_volume_Å3": {"r²SCAN": 3.9, "HSE06": 4.6, "PBEsol": 3.8}, "slopes_of_the_barrier": {"meV_per_%_of_biaxial_strain": {"(0 0 1), (0 1 0), (1 0 0)": {"r²SCAN": -15, "HSE06": -18, "PBEsol": -15}}, "meV_per_%_of_strain_under_uniaxial_stress": {"[1 1 0], [0 1 -1], [1 0 1]": {"r²SCAN": -22, "HSE06": -23, "PBEsol": -21}, "[1 -1 0], [1 0 -1], [0 1 1]": {"r²SCAN": 6, "HSE06": 5, "PBEsol": 5}}}, "classical_rates_with_an_assumed_prefactor_of_1e13_per_s": {"at_400_°C": {"log10_of_hops_per_s": {"r²SCAN": 11.0, "HSE06": 11.1, "PBEsol": 11.1}, "factor_at_1_GPa_of_pressure": {"r²SCAN": 0.66, "HSE06": 0.61, "PBEsol": 0.66}, "range_of_the_methods_in_decades": 0.1}}}, "agreement_of_the_methods": "Each of the defect's volumes and slopes has 3 methods. Of the 7 that aren't close to zero, they agree on every sign, and their range is a median 6% of the largest size.", "series_in_r²SCAN": {"hydrostatic_pressure": {"volume_change_%": [-1.5, 0.0, 1.5], "pressure_GPa": [1.22, 0.0, -1.14], "lowest_form": {"mean_distance_from_Ag_to_its_4_nearest_Zn_Å": [2.556, 2.565, 2.575]}, "saddle": {"mean_distance_from_Ag_to_its_3_nearest_S_Å": [2.413, 2.421, 2.432]}, "barrier_eV": [0.294, 0.265, 0.235]}, "biaxial_strain_on_(0 0 1)_unless_another_is_named": {"strain_%": [-2.0, -1.0, 0.0, 1.0, 2.0], "stress_GPa": [-2.03, -0.98, 0.0, 0.92, 1.78], "volume_change_per_unit_strain": 0.8, "lowest_form": {"mean_distance_from_Ag_to_its_4_nearest_Zn_Å": [2.555, 2.56, 2.565, 2.571, 2.576]}, "saddle": {"mean_distance_from_Ag_to_its_3_nearest_S_Å": [2.414, 2.417, 2.421, 2.425, 2.453]}, "barrier_eV": [0.299, 0.282, 0.265, 0.251, 0.225]}, "uniaxial_stress_along_[1 1 0]_unless_another_is_named": {"strain_%": [-1.0, 0.0, 1.0], "stress_GPa": [-0.99, 0.0, 0.96], "volume_change_per_unit_strain": 0.41, "lowest_form": {"mean_distance_from_Ag_to_its_4_nearest_Zn_Å": [2.563, 2.565, 2.568]}, "saddle": {"direction": ["[1 -1 0]", null, "[1 1 0]"], "mean_distance_from_Ag_to_its_3_nearest_S_Å": [2.421, 2.421, 2.453]}, "barrier_eV": [0.258, 0.265, 0.229]}}, "run_times": ["r²SCAN relaxation and search for lower states of the perfect supercell, in the DFT code (256 atoms): 191 s on 32 vCPUs (AMD EPYC).", "r²SCAN relaxation and search for lower states, in the DFT code (257 atoms): 318 s on 32 vCPUs (AMD EPYC 9755).", "r²SCAN relaxations and searches for lower states under strain of the perfect supercell, in the DFT code, 4 runs (256 atoms): 303 to 923 s each on 32 vCPUs (AMD EPYC, Intel Xeon).", "r²SCAN relaxations and searches for lower states under strain, in the DFT code (257 atoms): 2,437 s on 32 vCPUs (AMD EPYC 9755).", "r²SCAN saddle search and search for lower states, in the DFT code (257 atoms): 1,350 s on 32 vCPUs (AMD EPYC 9755).", "r²SCAN saddle searches and searches for lower states under strain, in the DFT code (257 atoms): 5,200 s on 32 vCPUs (AMD EPYC 9755).", "HSE06 relaxation and search for lower states of the perfect supercell, in the DFT code (256 atoms): 50 s on one H200.", "HSE06 relaxation and search for lower states, in the DFT code (257 atoms): 58 s on one H100.", "HSE06 saddle search and search for lower states, in the DFT code (257 atoms): 74 s on one H100.", "PBEsol relaxation and search for lower states of the perfect supercell, in the DFT code (256 atoms): 278 s on 16 vCPUs (Intel Xeon).", "PBEsol relaxation and search for lower states, in the DFT code (257 atoms): 314 s on 16 vCPUs (AMD EPYC 9755).", "PBEsol saddle search and search for lower states, in the DFT code (257 atoms): 353 s on 16 vCPUs (Intel Xeon 6975P-C)."]}